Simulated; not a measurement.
{"series": "H₂ splitting across the bonds of amorphous SiBCN with 8% H", "what_changes": "the bond", "about": "These values are gathered from the members' own records, and the series may have further members that aren't given here. A pair of members is compared in the methods that have both. The methods disagree on it if two put it in opposite orders, each by more than any stated margin, and it's otherwise too close to tell if one is within that margin. Signs are counted likewise. A percentage is null where the mean size is within the margin. Agreement between methods doesn't show that they're right.", "quantities": [{"quantity": "the lowest top over the free gas, in eV", "methods_and_checks": ["Plane-wave PAW DFT in VASP 6.6.1, at Γ, in periodic amorphous cells with no surface, which a learned potential quenched or annealed and DFT relaxed. The learned potential PET-MAD searched the bonds, and r²SCAN+rVV10 repeated a few. The other methods are single points at its structures. A molecule H–Y splits across a bond M–X, to give M–Y and X–H. It reacts, with no second one to help it, and energies have no zero-point term. A top is a path's highest saddle, and its barrier counts from the lowest minimum found before it, inside the film. A lowest value is among the few bonds that DFT repeated, and a typical one is a mean over about three near the potential's median. Energies over the free gas include the strain of making room in a cell of fixed volume, which a surface would spare, and which can outweigh the bonds' own energies in a dense film or for a large molecule. At a metal, Y usually ends among several cations, of which M is only one and needn't be the nearest, so a film's different bonds can give much the same products. In a silicate X may have no second Si, so that the reaction there cuts no bridge between two Si. These reactions missed our thin check against measurements: the lowest energies of reaction were about 1.1 eV (530%) too low, the measured ones lay between our lowest and typical ones, and one of three orders was wrong. In small molecules all four functionals put such tops about 0.2 eV (15%) under CCSD(T)'s, so their agreement doesn't bound the error. A typical value is also unsure by about 0.2 eV (11 to 27%), from the choice of bonds. In films with a metal, a harder search moved values by up to 0.4 eV (about half their size), and a large molecule's typical ones by far more."], "members": [{"member": "B–C", "r²SCAN+rVV10": 0.45, "r²SCAN": 0.55, "rev-vdW-DF2": 0.54, "PBE0-D3(BJ)": 0.3}, {"member": "B–N", "r²SCAN+rVV10": 0.64, "r²SCAN": 0.75, "rev-vdW-DF2": 0.66, "PBE0-D3(BJ)": 0.63}, {"member": "Si–C", "note": "M and X stay bonded.", "r²SCAN+rVV10": 0.81, "r²SCAN": 0.91, "rev-vdW-DF2": 0.87, "PBE0-D3(BJ)": 0.79}, {"member": "Si–N", "note": "Of the 7 bonds studied, the molecule splits at another bond first at 1.", "r²SCAN+rVV10": 0.81, "r²SCAN": 0.9, "rev-vdW-DF2": 0.96, "PBE0-D3(BJ)": 0.71}], "agreement": {"margin": 0.1, "all methods": {"on_each_member's_sign": {"agree": 4, "disagree": 0}, "on_each_pair's_order": {"agree": 4, "disagree": 0, "too_close_to_tell": 2}}, "r²SCAN against r²SCAN+rVV10": {"on_each_member's_sign": {"agree": 4, "disagree": 0}, "on_each_pair's_order": {"agree": 5, "disagree": 0, "too_close_to_tell": 1}, "mean_difference": 0.1, "mean_absolute_difference_as_percent_of_the_mean_size": 14.8, "mean_absolute_difference_in_changes_between_members_as_percent_of_their_mean_size": 4.8}, "rev-vdW-DF2 against r²SCAN+rVV10": {"on_each_member's_sign": {"agree": 4, "disagree": 0}, "on_each_pair's_order": {"agree": 5, "disagree": 0, "too_close_to_tell": 1}, "mean_difference": 0.08, "mean_absolute_difference_as_percent_of_the_mean_size": 11.8, "mean_absolute_difference_in_changes_between_members_as_percent_of_their_mean_size": 33.6}, "PBE0-D3(BJ) against r²SCAN+rVV10": {"on_each_member's_sign": {"agree": 4, "disagree": 0}, "on_each_pair's_order": {"agree": 4, "disagree": 0, "too_close_to_tell": 2}, "mean_difference": -0.07, "mean_absolute_difference_as_percent_of_the_mean_size": 10.3, "mean_absolute_difference_in_changes_between_members_as_percent_of_their_mean_size": 40.0}}}, {"quantity": "the barrier at the bond with the lowest top, in eV", "methods_and_checks": ["Plane-wave PAW DFT in VASP 6.6.1, at Γ, in periodic amorphous cells with no surface, which a learned potential quenched or annealed and DFT relaxed. The learned potential PET-MAD searched the bonds, and r²SCAN+rVV10 repeated a few. The other methods are single points at its structures. A molecule H–Y splits across a bond M–X, to give M–Y and X–H. It reacts, with no second one to help it, and energies have no zero-point term. A top is a path's highest saddle, and its barrier counts from the lowest minimum found before it, inside the film. A lowest value is among the few bonds that DFT repeated, and a typical one is a mean over about three near the potential's median. Energies over the free gas include the strain of making room in a cell of fixed volume, which a surface would spare, and which can outweigh the bonds' own energies in a dense film or for a large molecule. At a metal, Y usually ends among several cations, of which M is only one and needn't be the nearest, so a film's different bonds can give much the same products. In a silicate X may have no second Si, so that the reaction there cuts no bridge between two Si. These reactions missed our thin check against measurements: the lowest energies of reaction were about 1.1 eV (530%) too low, the measured ones lay between our lowest and typical ones, and one of three orders was wrong. In small molecules all four functionals put such tops about 0.2 eV (15%) under CCSD(T)'s, so their agreement doesn't bound the error. A typical value is also unsure by about 0.2 eV (11 to 27%), from the choice of bonds. In films with a metal, a harder search moved values by up to 0.4 eV (about half their size), and a large molecule's typical ones by far more."], "members": [{"member": "B–C", "r²SCAN+rVV10": 0.61, "r²SCAN": 0.6, "rev-vdW-DF2": 0.73, "PBE0-D3(BJ)": 0.47}, {"member": "B–N", "r²SCAN+rVV10": 0.79, "r²SCAN": 0.81, "rev-vdW-DF2": 0.84, "PBE0-D3(BJ)": 0.82}, {"member": "Si–C", "note": "M and X stay bonded.", "r²SCAN+rVV10": 0.95, "r²SCAN": 0.94, "rev-vdW-DF2": 1.01, "PBE0-D3(BJ)": 0.95}, {"member": "Si–N", "note": "Of the 7 bonds studied, the molecule splits at another bond first at 1.", "r²SCAN+rVV10": 0.99, "r²SCAN": 0.96, "rev-vdW-DF2": 1.15, "PBE0-D3(BJ)": 0.9}], "agreement": {"margin": 0.1, "all methods": {"on_each_member's_sign": {"agree": 4, "disagree": 0}, "on_each_pair's_order": {"agree": 4, "disagree": 0, "too_close_to_tell": 2}}, "r²SCAN against r²SCAN+rVV10": {"on_each_member's_sign": {"agree": 4, "disagree": 0}, "on_each_pair's_order": {"agree": 5, "disagree": 0, "too_close_to_tell": 1}, "mean_difference": -0.0075, "mean_absolute_difference_as_percent_of_the_mean_size": 2.1, "mean_absolute_difference_in_changes_between_members_as_percent_of_their_mean_size": 11.5}, "rev-vdW-DF2 against r²SCAN+rVV10": {"on_each_member's_sign": {"agree": 4, "disagree": 0}, "on_each_pair's_order": {"agree": 5, "disagree": 0, "too_close_to_tell": 1}, "mean_difference": 0.0975, "mean_absolute_difference_as_percent_of_the_mean_size": 11.7, "mean_absolute_difference_in_changes_between_members_as_percent_of_their_mean_size": 30.0}, "PBE0-D3(BJ) against r²SCAN+rVV10": {"on_each_member's_sign": {"agree": 4, "disagree": 0}, "on_each_pair's_order": {"agree": 4, "disagree": 0, "too_close_to_tell": 2}, "mean_difference": -0.05, "mean_absolute_difference_as_percent_of_the_mean_size": 7.8, "mean_absolute_difference_in_changes_between_members_as_percent_of_their_mean_size": 46.2}}}, {"quantity": "the lowest energy of reaction, in eV", "methods_and_checks": ["Plane-wave PAW DFT in VASP 6.6.1, at Γ, in periodic amorphous cells with no surface, which a learned potential quenched or annealed and DFT relaxed. The learned potential PET-MAD searched the bonds, and r²SCAN+rVV10 repeated a few. The other methods are single points at its structures. A molecule H–Y splits across a bond M–X, to give M–Y and X–H. It reacts, with no second one to help it, and energies have no zero-point term. A top is a path's highest saddle, and its barrier counts from the lowest minimum found before it, inside the film. A lowest value is among the few bonds that DFT repeated, and a typical one is a mean over about three near the potential's median. Energies over the free gas include the strain of making room in a cell of fixed volume, which a surface would spare, and which can outweigh the bonds' own energies in a dense film or for a large molecule. At a metal, Y usually ends among several cations, of which M is only one and needn't be the nearest, so a film's different bonds can give much the same products. In a silicate X may have no second Si, so that the reaction there cuts no bridge between two Si. These reactions missed our thin check against measurements: the lowest energies of reaction were about 1.1 eV (530%) too low, the measured ones lay between our lowest and typical ones, and one of three orders was wrong. In small molecules all four functionals put such tops about 0.2 eV (15%) under CCSD(T)'s, so their agreement doesn't bound the error. A typical value is also unsure by about 0.2 eV (11 to 27%), from the choice of bonds. In films with a metal, a harder search moved values by up to 0.4 eV (about half their size), and a large molecule's typical ones by far more."], "members": [{"member": "B–C", "note": "M and X stay bonded.", "r²SCAN+rVV10": -1.26, "r²SCAN": -1.16, "rev-vdW-DF2": -1.32, "PBE0-D3(BJ)": -1.52}, {"member": "B–N", "r²SCAN+rVV10": -1.55, "r²SCAN": -1.45, "rev-vdW-DF2": -1.42, "PBE0-D3(BJ)": -1.62}, {"member": "Si–C", "note": "M and X stay bonded.", "r²SCAN+rVV10": -2.02, "r²SCAN": -1.93, "rev-vdW-DF2": -1.98, "PBE0-D3(BJ)": -2.18}, {"member": "Si–N", "r²SCAN+rVV10": -1.77, "r²SCAN": -1.7, "rev-vdW-DF2": -1.52, "PBE0-D3(BJ)": -1.97}], "agreement": {"margin": 0.1, "all methods": {"on_each_member's_sign": {"agree": 4, "disagree": 0}, "on_each_pair's_order": {"agree": 4, "disagree": 0, "too_close_to_tell": 2}}, "r²SCAN against r²SCAN+rVV10": {"on_each_member's_sign": {"agree": 4, "disagree": 0}, "on_each_pair's_order": {"agree": 6, "disagree": 0}, "mean_difference": 0.09, "mean_absolute_difference_as_percent_of_the_mean_size": 5.5, "mean_absolute_difference_in_changes_between_members_as_percent_of_their_mean_size": 4.0}, "rev-vdW-DF2 against r²SCAN+rVV10": {"on_each_member's_sign": {"agree": 4, "disagree": 0}, "on_each_pair's_order": {"agree": 4, "disagree": 0, "too_close_to_tell": 2}, "mean_difference": 0.09, "mean_absolute_difference_as_percent_of_the_mean_size": 7.3, "mean_absolute_difference_in_changes_between_members_as_percent_of_their_mean_size": 40.8}, "PBE0-D3(BJ) against r²SCAN+rVV10": {"on_each_member's_sign": {"agree": 4, "disagree": 0}, "on_each_pair's_order": {"agree": 5, "disagree": 0, "too_close_to_tell": 1}, "mean_difference": -0.173, "mean_absolute_difference_as_percent_of_the_mean_size": 10.5, "mean_absolute_difference_in_changes_between_members_as_percent_of_their_mean_size": 24.4}}}, {"quantity": "a typical top over the free gas, in eV", "methods_and_checks": ["Plane-wave PAW DFT in VASP 6.6.1, at Γ, in periodic amorphous cells with no surface, which a learned potential quenched or annealed and DFT relaxed. The learned potential PET-MAD searched the bonds, and r²SCAN+rVV10 repeated a few. The other methods are single points at its structures. A molecule H–Y splits across a bond M–X, to give M–Y and X–H. It reacts, with no second one to help it, and energies have no zero-point term. A top is a path's highest saddle, and its barrier counts from the lowest minimum found before it, inside the film. A lowest value is among the few bonds that DFT repeated, and a typical one is a mean over about three near the potential's median. Energies over the free gas include the strain of making room in a cell of fixed volume, which a surface would spare, and which can outweigh the bonds' own energies in a dense film or for a large molecule. At a metal, Y usually ends among several cations, of which M is only one and needn't be the nearest, so a film's different bonds can give much the same products. In a silicate X may have no second Si, so that the reaction there cuts no bridge between two Si. These reactions missed our thin check against measurements: the lowest energies of reaction were about 1.1 eV (530%) too low, the measured ones lay between our lowest and typical ones, and one of three orders was wrong. In small molecules all four functionals put such tops about 0.2 eV (15%) under CCSD(T)'s, so their agreement doesn't bound the error. A typical value is also unsure by about 0.2 eV (11 to 27%), from the choice of bonds. In films with a metal, a harder search moved values by up to 0.4 eV (about half their size), and a large molecule's typical ones by far more."], "members": [{"member": "B–C", "note": "It's over 3 bonds.", "r²SCAN+rVV10": 2.03, "r²SCAN": 2.14, "rev-vdW-DF2": 2.04, "PBE0-D3(BJ)": 1.95}, {"member": "B–N", "note": "It's over 3 bonds. M and X stay bonded at 1 of them.", "r²SCAN+rVV10": 1.83, "r²SCAN": 1.94, "rev-vdW-DF2": 1.83, "PBE0-D3(BJ)": 1.73}, {"member": "Si–C", "note": "It's over 3 bonds. The potential found a path of this reaction's own at only 11 of 24 random bonds.", "r²SCAN+rVV10": 3.03, "r²SCAN": 3.13, "rev-vdW-DF2": 2.99, "PBE0-D3(BJ)": 2.91}, {"member": "Si–N", "note": "It's over 3 bonds. The potential found a path of this reaction's own at only 12 of 24 random bonds. M and X stay bonded at 3 of them.", "r²SCAN+rVV10": 2.63, "r²SCAN": 2.74, "rev-vdW-DF2": 2.6, "PBE0-D3(BJ)": 2.47}], "agreement": {"margin": 0.1, "all methods": {"on_each_member's_sign": {"agree": 4, "disagree": 0}, "on_each_pair's_order": {"agree": 6, "disagree": 0}}, "r²SCAN against r²SCAN+rVV10": {"on_each_member's_sign": {"agree": 4, "disagree": 0}, "on_each_pair's_order": {"agree": 6, "disagree": 0}, "mean_difference": 0.108, "mean_absolute_difference_as_percent_of_the_mean_size": 4.5, "mean_absolute_difference_in_changes_between_members_as_percent_of_their_mean_size": 0.7}, "rev-vdW-DF2 against r²SCAN+rVV10": {"on_each_member's_sign": {"agree": 4, "disagree": 0}, "on_each_pair's_order": {"agree": 6, "disagree": 0}, "mean_difference": -0.015, "mean_absolute_difference_as_percent_of_the_mean_size": 0.8, "mean_absolute_difference_in_changes_between_members_as_percent_of_their_mean_size": 4.3}, "PBE0-D3(BJ) against r²SCAN+rVV10": {"on_each_member's_sign": {"agree": 4, "disagree": 0}, "on_each_pair's_order": {"agree": 6, "disagree": 0}, "mean_difference": -0.115, "mean_absolute_difference_as_percent_of_the_mean_size": 4.8, "mean_absolute_difference_in_changes_between_members_as_percent_of_their_mean_size": 6.2}}}, {"quantity": "a typical barrier, in eV", "methods_and_checks": ["Plane-wave PAW DFT in VASP 6.6.1, at Γ, in periodic amorphous cells with no surface, which a learned potential quenched or annealed and DFT relaxed. The learned potential PET-MAD searched the bonds, and r²SCAN+rVV10 repeated a few. The other methods are single points at its structures. A molecule H–Y splits across a bond M–X, to give M–Y and X–H. It reacts, with no second one to help it, and energies have no zero-point term. A top is a path's highest saddle, and its barrier counts from the lowest minimum found before it, inside the film. A lowest value is among the few bonds that DFT repeated, and a typical one is a mean over about three near the potential's median. Energies over the free gas include the strain of making room in a cell of fixed volume, which a surface would spare, and which can outweigh the bonds' own energies in a dense film or for a large molecule. At a metal, Y usually ends among several cations, of which M is only one and needn't be the nearest, so a film's different bonds can give much the same products. In a silicate X may have no second Si, so that the reaction there cuts no bridge between two Si. These reactions missed our thin check against measurements: the lowest energies of reaction were about 1.1 eV (530%) too low, the measured ones lay between our lowest and typical ones, and one of three orders was wrong. In small molecules all four functionals put such tops about 0.2 eV (15%) under CCSD(T)'s, so their agreement doesn't bound the error. A typical value is also unsure by about 0.2 eV (11 to 27%), from the choice of bonds. In films with a metal, a harder search moved values by up to 0.4 eV (about half their size), and a large molecule's typical ones by far more."], "members": [{"member": "B–C", "note": "It's over 3 bonds.", "r²SCAN+rVV10": 2.0, "r²SCAN": 2.0, "rev-vdW-DF2": 2.0, "PBE0-D3(BJ)": 1.98}, {"member": "B–N", "note": "It's over 3 bonds. M and X stay bonded at 1 of them.", "r²SCAN+rVV10": 1.98, "r²SCAN": 1.99, "rev-vdW-DF2": 2.0, "PBE0-D3(BJ)": 1.9}, {"member": "Si–C", "note": "It's over 3 bonds. The potential found a path of this reaction's own at only 11 of 24 random bonds.", "r²SCAN+rVV10": 1.54, "r²SCAN": 1.53, "rev-vdW-DF2": 1.53, "PBE0-D3(BJ)": 1.54}, {"member": "Si–N", "note": "It's over 3 bonds. The potential found a path of this reaction's own at only 12 of 24 random bonds. M and X stay bonded at 3 of them.", "r²SCAN+rVV10": 2.7, "r²SCAN": 2.7, "rev-vdW-DF2": 2.66, "PBE0-D3(BJ)": 2.57}], "agreement": {"margin": 0.1, "all methods": {"on_each_member's_sign": {"agree": 4, "disagree": 0}, "on_each_pair's_order": {"agree": 5, "disagree": 0, "too_close_to_tell": 1}}, "r²SCAN against r²SCAN+rVV10": {"on_each_member's_sign": {"agree": 4, "disagree": 0}, "on_each_pair's_order": {"agree": 5, "disagree": 0, "too_close_to_tell": 1}, "mean_difference": 0.0, "mean_absolute_difference_as_percent_of_the_mean_size": 0.2, "mean_absolute_difference_in_changes_between_members_as_percent_of_their_mean_size": 1.7}, "rev-vdW-DF2 against r²SCAN+rVV10": {"on_each_member's_sign": {"agree": 4, "disagree": 0}, "on_each_pair's_order": {"agree": 5, "disagree": 0, "too_close_to_tell": 1}, "mean_difference": -0.0075, "mean_absolute_difference_as_percent_of_the_mean_size": 0.9, "mean_absolute_difference_in_changes_between_members_as_percent_of_their_mean_size": 5.4}, "PBE0-D3(BJ) against r²SCAN+rVV10": {"on_each_member's_sign": {"agree": 4, "disagree": 0}, "on_each_pair's_order": {"agree": 5, "disagree": 0, "too_close_to_tell": 1}, "mean_difference": -0.0575, "mean_absolute_difference_as_percent_of_the_mean_size": 2.8, "mean_absolute_difference_in_changes_between_members_as_percent_of_their_mean_size": 12.9}}}, {"quantity": "a typical energy of reaction, in eV", "methods_and_checks": ["Plane-wave PAW DFT in VASP 6.6.1, at Γ, in periodic amorphous cells with no surface, which a learned potential quenched or annealed and DFT relaxed. The learned potential PET-MAD searched the bonds, and r²SCAN+rVV10 repeated a few. The other methods are single points at its structures. A molecule H–Y splits across a bond M–X, to give M–Y and X–H. It reacts, with no second one to help it, and energies have no zero-point term. A top is a path's highest saddle, and its barrier counts from the lowest minimum found before it, inside the film. A lowest value is among the few bonds that DFT repeated, and a typical one is a mean over about three near the potential's median. Energies over the free gas include the strain of making room in a cell of fixed volume, which a surface would spare, and which can outweigh the bonds' own energies in a dense film or for a large molecule. At a metal, Y usually ends among several cations, of which M is only one and needn't be the nearest, so a film's different bonds can give much the same products. In a silicate X may have no second Si, so that the reaction there cuts no bridge between two Si. These reactions missed our thin check against measurements: the lowest energies of reaction were about 1.1 eV (530%) too low, the measured ones lay between our lowest and typical ones, and one of three orders was wrong. In small molecules all four functionals put such tops about 0.2 eV (15%) under CCSD(T)'s, so their agreement doesn't bound the error. A typical value is also unsure by about 0.2 eV (11 to 27%), from the choice of bonds. In films with a metal, a harder search moved values by up to 0.4 eV (about half their size), and a large molecule's typical ones by far more."], "members": [{"member": "B–C", "note": "It's over 3 bonds.", "r²SCAN+rVV10": 0.45, "r²SCAN": 0.54, "rev-vdW-DF2": 0.55, "PBE0-D3(BJ)": 0.38}, {"member": "B–N", "note": "It's over 3 bonds. M and X stay bonded at 1 of them.", "r²SCAN+rVV10": 0.2, "r²SCAN": 0.3, "rev-vdW-DF2": 0.3, "PBE0-D3(BJ)": 0.07}, {"member": "Si–C", "note": "It's over 3 bonds. The potential found a path of this reaction's own at only 11 of 24 random bonds.", "r²SCAN+rVV10": 0.91, "r²SCAN": 1.01, "rev-vdW-DF2": 0.93, "PBE0-D3(BJ)": 0.72}, {"member": "Si–N", "note": "It's over 3 bonds. The potential found a path of this reaction's own at only 12 of 24 random bonds. M and X stay bonded at 3 of them.", "r²SCAN+rVV10": 1.5, "r²SCAN": 1.6, "rev-vdW-DF2": 1.47, "PBE0-D3(BJ)": 1.23}], "agreement": {"margin": 0.1, "all methods": {"on_each_member's_sign": {"agree": 3, "disagree": 0, "too_close_to_tell": 1}, "on_each_pair's_order": {"agree": 6, "disagree": 0}}, "r²SCAN against r²SCAN+rVV10": {"on_each_member's_sign": {"agree": 4, "disagree": 0}, "on_each_pair's_order": {"agree": 6, "disagree": 0}, "mean_difference": 0.0975, "mean_absolute_difference_as_percent_of_the_mean_size": 12.7, "mean_absolute_difference_in_changes_between_members_as_percent_of_their_mean_size": 0.7}, "rev-vdW-DF2 against r²SCAN+rVV10": {"on_each_member's_sign": {"agree": 4, "disagree": 0}, "on_each_pair's_order": {"agree": 6, "disagree": 0}, "mean_difference": 0.0475, "mean_absolute_difference_as_percent_of_the_mean_size": 8.2, "mean_absolute_difference_in_changes_between_members_as_percent_of_their_mean_size": 10.8}, "PBE0-D3(BJ) against r²SCAN+rVV10": {"on_each_member's_sign": {"agree": 3, "disagree": 0, "too_close_to_tell": 1}, "on_each_pair's_order": {"agree": 6, "disagree": 0}, "mean_difference": -0.165, "mean_absolute_difference_as_percent_of_the_mean_size": 21.6, "mean_absolute_difference_in_changes_between_members_as_percent_of_their_mean_size": 15.1}}}]}